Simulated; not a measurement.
{"material": "amorphous Mg₇₀Zn₂₇Ag₃", "nominal_atomic_percent": {"Ag": 3.0, "Mg": 70.0, "Zn": 27.0}, "how_its_cells_were_made": "The learned potential PET-MAD-S 1.6 cooled 6 melts of about 100 atoms (starting temperature 1100 to 1200 K) at 12 to 13 K/ps, with its pressure corrected to DFT's, to 45% of their starting temperature, and then to 300 K in a few ps. VASP, in r²SCAN at one k-point, without spin, then relaxed each glass's atoms and volume at 0 K. So fast a quench leaves more disorder than a real glass has, and the composition may really crystallise or unmix.", "cells": 6, "density": {"method": "The volume that VASP's r²SCAN gave after the learned potential's quench.", "known_error": "Against 31 measured amorphous metals it was 3% high on average, and its root-mean-square error in a change was 9%.", "g_per_cm3": 3.16}, "resistivity": {"method": "Calculated by the Kubo–Greenwood formula, in r²SCAN without spin, by our plane-wave PAW DFT code, at 500 eV on a shifted 3×3×3 mesh. The formula's delta function is broadened to a half-width of 0.1 eV at 1/e of its height. The cells' conductivities are averaged over the axes and then over the cells. The structure is VASP's relaxed one, with no thermal motion, so the temperature enters only by the Fermi function. Spin–orbit coupling, localisation beyond the cell, and a real sample's impurities, voids and surfaces are left out.", "known_error": "It narrowly missed our bar on 93 measured amorphous metals with under 40% of Mn, Fe and Co. It was about 10% low on average, and the root-mean-square error of the logarithm was 26% (32% among films), against 53% for one constant. By a split made afterwards, the 71 that are based on transition metals give 21% against 28%, with 83% of clearly different pairs in the right order, where our bar is 85%. All ten that measure over 300 µΩ cm came out at 0.4 to 0.7 of that. Only one of the 93 held nitrogen, and none was a boride or phosphide of an early transition metal.", "numerical_tests": "In tests on other cells, a 4×4×4 mesh moved seven resistivities by −2 to +7%. In PBEsol, 200 atoms moved three glasses' by about 1%, and raised a better conductor's by 19%. Our own sum on VASP's matrix elements agreed within 3% in three cells, in r²SCAN and PBEsol.", "cautions": ["Some of these results are doubtful; see the notes after them."], "at_300_k_microohm_cm": 48.7, "its_standard_error_over_the_cells": 1.0, "by_cell_microohm_cm": {"1": 55.7, "2": 47.6, "3": 45.6, "4": 48.3, "5": 47.9, "6": 48.1}, "at_other_broadenings_microohm_cm": {"0.05 eV": 54.2, "0.2 eV": 50.2, "0.4 eV": 56.1}, "notes_on_the_results": {"cautions": ["In cells 3 and 6, the program found no broadening at which the conductivity is level at 300 K.", "Among the 16 checked alloys that were calculated at under 100 µΩ cm, one constant did nearly as well as this method (27% against 24%), and so good a conductor can need a larger cell."]}}, "thermal_conductivity": {"method": "The electrons' part is from the same Kubo–Greenwood sums, in r²SCAN without spin, by our plane-wave PAW DFT code. The vibrations' part is by the harmonic theory of Allen and Feldman, in r²SCAN without spin, by our plane-wave PAW DFT code. That relaxed the atoms of cells 1 and 2 again, and found the force constants by perturbation theory, at 500 eV and Γ with the levels smeared by 0.2 eV. They were interpolated to 4×4×4 wavevectors, and the theory's delta function was given a standard deviation of 0.53 to 0.55 meV. The structure is frozen at every temperature. Anharmonicity and the long free paths of sound waves are left out.", "known_error": "It failed our check on 17 totals from laboratories, with a root-mean-square error of the logarithm of 44%, against 42% for a guess from one resistivity for all. Without one paper's three Fe–Sn films, whose values are indirect, those are 27 and 39%. By a split made afterwards, the seven non-magnetic ones, all bulk glasses of Zr or Pd, give 9 and 15%, but are too few to judge by. The electrons' part has the resistivity's error. In five non-magnetic glasses the vibrations' part was 0.4 to 0.8 of what the measured total leaves after the Wiedemann–Franz law. Only room temperature was compared.", "cautions": ["Some of these results are doubtful; see the notes after them."], "total_at_300_k_w_per_m_k": 15.9, "electrons_part_at_300_k_w_per_m_k": 15.4, "their_lorenz_number_v2_per_k2": 2.5e-08, "vibrations_part_at_300_k_w_per_m_k": 0.51, "total_by_temperature_w_per_m_k": {"100 K": 5.4, "150 K": 8.06, "200 K": 10.7, "250 K": 13.3, "300 K": 15.9, "400 K": 21.1, "500 K": 26.3, "600 K": 31.4}, "notes_on_the_results": {"cautions": ["In cell 2, some interpolated modes away from Γ are imaginary, and are left out."]}}, "thermopower": {"method": "The same Kubo–Greenwood sums, in r²SCAN without spin, by our plane-wave PAW DFT code.", "known_error": "It isn't converged in the mesh or the broadening, and halving or doubling that flipped its sign in about a third of 270 alloys. In three papers' nine glasses, eight of them based on Ca or Ga, its sign was right, and its root-mean-square error was 4 µV/K, against 6 for guessing zero. It didn't follow their changes with composition.", "at_300_k_microvolt_per_k": -5.7, "its_standard_error_over_the_cells": 2.0, "at_other_broadenings_microvolt_per_k": {"0.05 eV": -8.0, "0.2 eV": -1.6}}, "density_of_states": {"method": "Our sums over the same levels, in r²SCAN without spin, by our plane-wave PAW DFT code, each broadened by exp(−x²/s²) with s = 0.15 eV, and counting both spins.", "known_error": "It wasn't checked against measurements. A measured Sommerfeld coefficient is larger than the bare one, by the electrons' coupling to vibrations and spins.", "at_the_fermi_level_per_ev_and_atom": 0.35, "bare_sommerfeld_coefficient_mj_per_k2_and_mole_of_atoms": 0.82, "by_depth_below_the_fermi_level_per_ev_and_atom": {"0.5 eV": 0.32, "1 eV": 0.32, "1.5 eV": 0.36, "2 eV": 0.34, "2.5 eV": 0.31, "3 eV": 0.3, "3.5 eV": 0.26, "4 eV": 0.24, "4.5 eV": 0.23, "5 eV": 0.24, "5.5 eV": 0.65, "6 eV": 0.26, "6.5 eV": 0.17, "7 eV": 0.16, "7.5 eV": 3.91, "8 eV": 1.88}}, "thermodynamics": {"method": "Our harmonic sums over the modes of cells 1 and 2, in r²SCAN without spin, by our plane-wave PAW DFT code, at constant volume and with no part for electrons or spins.", "known_error": "They weren't checked against measurements. They leave out anharmonicity, expansion, the glass transition and the configurational entropy.", "heat_capacity_j_per_g_k": {"100 K": 0.419, "150 K": 0.526, "200 K": 0.577, "250 K": 0.604, "300 K": 0.62, "400 K": 0.636, "500 K": 0.644, "600 K": 0.648}, "vibrational_entropy_at_300_k_j_per_k_and_mole_of_atoms": 34.7, "zero_point_energy_mev_per_atom": 30.7}, "run_times": ["r²SCAN ground state and Kubo–Greenwood sums in our DFT code, 6 runs (98 to 102 atoms): 160 to 193 s each on 16 vCPUs (AMD EPYC).", "r²SCAN relaxation, perturbation theory and Allen–Feldman sums in our DFT code, 2 runs (98 to 102 atoms): 719 to 2,268 s each on 16 vCPUs (AMD EPYC)."]}